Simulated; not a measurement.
{"formula": "BaLaZrN3", "space_group": "P2_1/m", "property": "elastic stiffness", "method": {"name": "r²SCAN, from the stresses under strains of about 1% with the atoms relaxed, at 0 K", "program": "dft", "known_error": "In our tests of r²SCAN on semiconductors and insulators without moments, the bulk modulus was typically 6% from the measured one (167 crystals), and the shear modulus 4%, mostly too high (57)."}, "notes": ["The constants are the independent ones, in Voigt's notation, with x along a and y in the plane of a and b.", "The first three moduli are a polycrystal's, as Hill's means of Reuss's and Voigt's bounds, and they give the sound speeds and the Debye temperature. The hydrostatic bulk modulus is a single crystal's, in the limit of zero pressure. The minimum conductivity is Cahill's estimate of what vibrations alone would carry in the same solid fully disordered, at high temperature, and isn't the crystal's.", "An elastically stable crystal can still have unstable vibrations.", "The remaining notes are on the crystal's structure and ground state.", "The gap in r²SCAN is typically 20 to 30% too narrow, by our tests."], "values": {"bulk_modulus_GPa": 107, "shear_modulus_GPa": 50.3, "young_modulus_GPa": 130, "poisson_ratio": 0.3, "elastically_stable": true, "elastic_constants_GPa": {"C11": 241, "C12": 66.2, "C13": 46.1, "C22": 133, "C23": 90.9, "C33": 198, "C44": 57.1, "C55": 49.1, "C66": 43.3, "C15": -1.8, "C25": 3.3, "C35": 8.1, "C46": 16.1}, "density_g_per_cm3": 6.41, "hydrostatic_bulk_modulus_GPa": 105, "bulk_modulus_bounds_GPa": [105, 109], "shear_modulus_bounds_GPa": [46.1, 54.4], "universal_anisotropy_index": 0.93, "bulk_over_shear_modulus": 2.13, "young_moduli_along_x_y_z_GPa": [208, 82.2, 135], "linear_compressibilities_along_x_y_z_per_TPa": [2.39, 4.75, 2.35], "longitudinal_sound_speed_km_per_s": 5.21, "transverse_sound_speed_km_per_s": 2.8, "mean_sound_speed_km_per_s": 3.13, "debye_temperature_K": 357, "minimum_lattice_thermal_conductivity_W_per_m_K": 0.89}, "structure": {"cell": {"a": 6.348, "b": 3.802, "c": 9.007, "beta": 102.67}, "sites": [["Ba", "2e", 0.137, 0.25, 0.186], ["La", "2e", 0.7413, 0.25, 0.4581], ["Zr", "2e", 0.3802, 0.25, 0.8538], ["N", "2e", 0.0802, 0.25, 0.6659], ["N", "2e", 0.5469, 0.25, 0.6775], ["N", "2e", 0.6824, 0.25, 0.0534]], "relaxed_in": "r²SCAN", "starting_structure": "a calculated one from the Alexandria database"}, "ground_state": {"method": "r²SCAN", "program": "dft", "energy_above_hull_meV_per_atom": 54, "magnetic_order": "none"}, "run_times": {"this_property": ["r²SCAN relaxation in a fixed cell for the elastic constants, 9 runs (12 atoms, 96 k-points): from 8 s (5 steps) to 22 s (6 steps) on 16 vCPUs, summing to 1.9 min."]}}